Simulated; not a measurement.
{"formula": "GdMgAg", "space_group": "P-62m", "property": "relaxed structure and formation energy", "method": {"name": "r²SCAN", "program": "dft", "known_error": "On alloys and other crystals with few anions or none in our tests, it missed measured formation enthalpies by 0.05 eV per atom and volumes by 1.5% on average. Its competing phases and elements may have used one too. Put on one zero, their energies agreed within 0.13 meV per atom in nine of ten, but about one magnetic run in fifty ended in another state."}, "notes": ["A learned potential took the relaxation's first steps, and DFT finished it. No distortion of lower symmetry was looked for, except any that an order of spins or orbitals brings, so the crystal may be unstable against one.", "The hull is built from a list of measured and predicted phases of these elements, in the same method. Most of those were relaxed by a learned potential and then loosely by DFT, which in a few left the potential's cell as it was.", "In our tests the cohesive energies of 22 transition metals missed by 0.4 eV per atom on average, and a compound carries its elements' errors in proportion.", "The states at the Fermi level are averaged over about 0.1 eV.", "A label such as Ag1 counts that element's sites, in the structure's order.", "The formation energy is relative to ferromagnetic hcp Gd, hcp Mg and fcc Ag.", "Our list of phases has no other structure of this formula, so none was compared.", "r²SCAN can choose the wrong magnetic order in a metal."], "caution": "Some of these results are doubtful; see the notes after them.", "values": {"formation_energy_eV_per_atom": -0.249, "energy_above_hull_meV_per_atom": 0, "cohesive_energy_eV_per_atom": 3.12, "band_gap_eV": 0.0, "states_at_fermi_level_per_eV_per_atom": 0.64, "unenhanced_sommerfeld_coefficient_mJ_per_K2_per_mol_of_atoms": 1.52, "density_g_per_cm3": 6.69, "volume_Å3_per_atom": 23.93, "magnetic_order": "antiferromagnetic", "kind_of_order_is_decided_in_this_method": false, "net_moment_μB_per_formula_unit": 0.0, "dimensions_of_bonding": 3, "is_polar": false, "nearest_neighbours_Å": {"Mg–Ag": 2.83, "Gd–Ag": 3.14}, "neighbours": {"Gd": "5 Ag (4 at 3.14 and 1 at 3.15 Å) and 6 Mg (2 at 3.38 and 4 at 3.49 Å)", "Mg": "4 Ag (2 at 2.83 and 2 at 2.94 Å), 2 Mg at 3.17 Å and 6 Gd (2 at 3.38 and 4 at 3.49 Å)", "Ag1": "6 Mg at 2.83 Å and 3 Gd at 3.15 Å", "Ag2": "3 Mg at 2.94 Å and 6 Gd at 3.14 Å"}, "shortest_distances_of_other_pairs_Å": {"Gd–Gd": 3.96}, "lowest_mixture_of_other_formulas": [{"formula": "GdMg2Ag", "space_group": "Cmcm", "share_of_atoms": 0.667, "formation_energy_eV_per_atom": -0.196, "structure_is_from": "Alexandria"}, {"formula": "GdAg", "space_group": "Pm-3m", "share_of_atoms": 0.333, "formation_energy_eV_per_atom": -0.264, "structure_is_from": "the Materials Project"}], "energy_above_that_mixture_meV_per_atom": -30}, "structure": {"cell": {"a": 7.59, "c": 4.317}, "sites": [["Gd", "3f", 0.4153, 0, 0], ["Mg", "3g", 0.7588, 0, 0.5], ["Ag", "1a", 0, 0, 0], ["Ag", "2d", "1/3", "2/3", 0.5]], "relaxed_in": "r²SCAN", "before_relaxation": {"source": "a calculated one from the Open Quantum Materials Database", "space_group": "P-62m", "cell": {"a": 7.68, "c": 4.203}, "sites": [["Gd", "3f", 0.4145, 0, 0], ["Mg", "3g", 0.7556, 0, 0.5], ["Ag", "1a", 0, 0, 0], ["Ag", "2d", "1/3", "2/3", 0.5]]}}, "notes_on_the_results": {"notes": ["The relaxed crystal is itself among the listed phases, one built by analogy with a form of TbMgAg.", "The magnetic order is undecided, since the lowest states are too close to rank with confidence.", "In its magnetic order, a distortion strains the crystal by up to 0.6% and shifts atoms by up to 0.02 Å, which is averaged out in the structure that is given."]}, "run_times": {"relaxation_and_ground_state": ["r²SCAN single point, 8 runs (9 atoms, spin-polarised): from 22 s (54 k-points) to 72 s (576 k-points) on 4 vCPUs (AMD EPYC), summing to 5.2 min.", "r²SCAN single point, 10 runs (spin-polarised): from 24 s (18 atoms, 135 k-points, light settings) to 2.5 min (18 atoms, 288 k-points) on 16 vCPUs (AMD EPYC), summing to 9.1 min.", "r²SCAN relaxation, 3 runs (spin-polarised): from 27 s (9 atoms, 225 k-points, 7 steps) to 4.5 min (18 atoms, 288 k-points, 5 steps) on 16 vCPUs (AMD EPYC), summing to 6.9 min.", "r²SCAN single point with band energies (18 atoms, 288 k-points, bands at 154 k-points, spin-polarised): 3.7 min on 16 vCPUs (AMD EPYC).", "Together these used 5.6 vCPU-hours."]}}